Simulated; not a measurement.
{"formula": "Mg2SiS4", "space_group": "Pnma", "property": "orbital make-up of the electronic states", "method": {"name": "r²SCAN, with Löwdin's projections of the states", "program": "our DFT code", "known_error": "In our tests on 61 crystals, our DFT code and VASP agreed within 0.05 eV on a centre and 1 point on a share nine times in ten, but another choice of orbitals often changes a share by 10 to 60% of itself, and typically moves a centre by 0.1 eV, or by 0.3 for an early metal's d and 0.7 for a metal's p."}, "notes": ["Our DFT code projects the states on free atoms' orbitals, made orthogonal by Löwdin's method, and our own script averages over energy, so counts and shares are approximate.", "A shell's centre is the mean energy of the middle 80% of its filled states, over all its element's atoms, and its marks are the means around their 10% and 90% points. Its count includes its share of the bonds, so a formally empty shell has one too.", "Energies are from the valence-band top, and states are counted down to −17 eV. A shell may have gaps between its marks, so its centre is a mean and needn't be a level. Weight in a distant band can pull a mark far out, and the centre too.", "The shares of the highest filled and the lowest empty state are means over any states that are degenerate with them. Those within 0.3 eV can differ, since a flatter band nearby can outweigh that state.", "The remaining notes are on the crystal's structure and ground state.", "The gap in r²SCAN is typically 20 to 30% too narrow, by our tests."], "caution": "Some of these results are doubtful; see the notes after them.", "structure": {"cell": {"a": 12.722, "b": 7.434, "c": 5.926}, "sites": [["Mg", "4a", 0, 0, 0], ["Mg", "4c", 0.2312, 0.25, 0.4927], ["Si", "4c", 0.4105, 0.25, 0.9059], ["S", "4c", 0.065, 0.25, 0.739], ["S", "4c", 0.4078, 0.25, 0.2611], ["S", "8d", 0.1661, 0.5242, 0.2533]], "relaxed_in": "r²SCAN", "starting_structure": "a calculated one from the Materials Project"}, "values": {"filled_shells": {"Si 3p": {"electrons_per_atom": 2.2, "centre_eV": null, "lower_mark_eV": null, "upper_mark_eV": -2.6}, "S 3p": {"electrons_per_atom": 5.0, "centre_eV": -2.13, "lower_mark_eV": -4.8, "upper_mark_eV": -0.5}}, "shares_within_0.3_eV_of_the_valence_band_top_percent": {"S 3p": 98, "the rest": 2}, "shares_within_0.3_eV_of_the_conduction_band_bottom_percent": {"S 3p": 22, "Si 3p": 14, "the rest": 65}, "shares_of_the_highest_filled_state_percent": {"S 3p": 99, "the rest": 1}, "shares_of_the_lowest_empty_state_percent": {"S 3p": 20, "Si 3p": 14, "the rest": 66}}, "ground_state": {"method": "r²SCAN", "program": "our DFT code", "energy_above_hull_meV_per_atom": 0, "magnetic_order": "none"}, "notes_on_the_results": {"notes": ["Part of Si 3p lies far down, among the s bands, which pull its lower mark down to −12.3 eV, and can pull its centre too, which comes out at −6.79 eV, so neither is given as a value.", "The rest of the states lies in shells that aren't named, such as most elements' outer s, or in no orbital, as between the atoms. At the conduction-band bottom it is so large that the named shells are a poor description. Most metals' empty p shells aren't projected on, so their neighbours' counts and shares take in part of that weight."]}, "run_times": {"this_property": ["Our DFT code, r²SCAN single point with density of states (28 atoms, 60 k-points, 400-point k-mesh for the density of states): 47 s on 16 vCPUs (AMD EPYC)."]}}